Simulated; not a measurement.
{"formula": "Cr(SO4)2Br", "space_group": "C2/m", "property": "orbital make-up of the electronic states", "method": {"name": "r²SCAN+U+rVV10 (U = 1 eV on Cr), with Löwdin's projections of the states", "program": "our DFT code", "known_error": "In our tests on eleven compounds of Cr to Ni, VASP's U, which acts on other orbitals than our DFT code's, gave the d states 1 to 9 points more of the valence edge, in one made the lowest empty state another band's, and moved the d states' centre up by up to 0.4 eV and the anion's p down by up to 0.6 in the five where those were compared, while another choice of orbitals often changes a share by 10 to 60% of itself."}, "notes": ["Our DFT code projects the states on free atoms' orbitals, made orthogonal by Löwdin's method, and our own script averages over energy, so counts and shares are approximate.", "A shell's centre is the mean energy of the middle 80% of its filled states, over all its element's atoms, and its marks are the means around their 10% and 90% points. Its count includes its share of the bonds, so a formally empty shell has one too.", "What a shell has below the lowest energy that is counted, as in the 2s bands of N, O and F, is left out, so its count can be short.", "Energies are from the Fermi level, and states are counted down to −12 eV. A shell may have gaps between its marks, so its centre is a mean and needn't be a level. Weight in a distant band can pull a mark far out, and the centre too.", "The U lowers the filled states of the shell that it acts on and raises the empty ones, so these figures depend on its size.", "Densities of states are of both spins, and are converged to about 5%, except beside narrow peaks and in dips. Those at the Fermi level are averaged over about 0.1 eV, so beside a steep edge they take in its tail.", "The rest of the states lies in shells that aren't named, such as most elements' outer s, or in no orbital, as between the atoms. Most metals' empty p shells aren't projected on, so their neighbours' counts and shares take in part of that weight.", "These states are calculated without spin–orbit coupling, which would split Br 4p.", "The remaining notes are on the crystal's structure and ground state.", "r²SCAN+U+rVV10 can choose the wrong magnetic order, or give one to a crystal that really has none."], "caution": "The crystal's structure or ground state is in some doubt; see the notes after the results.", "structure": {"cell": {"a": 7.997, "b": 5.08, "c": 9.331, "beta": 119.21}, "sites": [["Cr", "2a", 0, 0, 0], ["S", "4i", 0.4617, 0, 0.1849], ["Br", "2c", 0, 0, 0.5], ["O", "4i", 0.2643, 0, 0.0446], ["O", "4i", 0.4735, 0, 0.3445], ["O", "8j", 0.0636, 0.2647, 0.1688]], "relaxed_in": "r²SCAN+U+rVV10 (U = 1 eV on Cr)", "starting_structure": "a calculated one from the Alexandria database"}, "values": {"filled_shells": {"Cr 3d": {"electrons_per_atom": 4.0, "centre_eV": -2.86, "lower_mark_eV": -7.4, "upper_mark_eV": -0.5}, "S 3p": {"electrons_per_atom": 1.2, "centre_eV": -6.79, "lower_mark_eV": -8.0, "upper_mark_eV": -3.4}, "Br 4p": {"electrons_per_atom": 4.7, "centre_eV": -1.13, "lower_mark_eV": -3.1, "upper_mark_eV": -0.3}, "O 2p": {"electrons_per_atom": 4.8, "centre_eV": -3.62, "lower_mark_eV": -7.9, "upper_mark_eV": -1.0}}, "states_at_the_fermi_level_per_eV_per_atom": 0.26, "mean_states_per_eV_per_atom_in_ranges_from_the_fermi_level": {"−1.5 to 0 eV": 0.75, "−0.3 to 0 eV": 0.28, "0 to 0.3 eV": 0.22, "0 to 1.5 eV": 0.11}, "shares_at_the_fermi_level_percent": {"Br 4p": 44, "O 2p": 33, "Cr 3d": 21, "the rest": 2}, "states_at_the_fermi_level_per_eV_per_atom_of_its_element": {"Cr 3d": 0.66, "S 3p": 0.005, "Br 4p": 1.37, "O 2p": 0.13}}, "ground_state": {"method": "r²SCAN+U+rVV10", "program": "our DFT code", "energy_above_hull_meV_per_atom": 124, "magnetic_order": "antiferromagnetic"}, "notes_on_the_results": {"notes": ["Within 1.5 eV of the Fermi level the density of states, per eV and atom and averaged over about 0.1 eV, is highest (1.21) at −1.35 eV. It stays above half of that from −1.68 to −0.68 eV, which reaches beyond those 1.5 eV. Unaveraged, it is under 0.002, as in a gap or a very light band, from about +0.37 to +0.77 eV.", "The remaining notes are on the crystal's structure and ground state.", "The crystal's relaxation moved far from the starting structure.", "Another structure of this formula, one from Alexandria in space group P-1, lies 113 meV per atom below the crystal.", "The electrons with a U may settle in several states, and this is the lowest that a search found in this cell.", "The ground state's Fermi level lies about 0.4 eV below a gap of about 0.4 eV, with 2 holes between them for every 24 atoms.", "The crystal comes out as a metal with its U, which suits insulators: a U favours moments, and an order of charges or orbitals that would open a gap can be missed."]}, "run_times": {"this_property": ["Our DFT code, r²SCAN+U+rVV10 single point with density of states (24 atoms, 175 k-points, 936-point k-mesh for the density of states, spin-polarised): 2.0 min on 16 vCPUs (AMD EPYC)."]}}